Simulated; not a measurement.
{"formula": "LiSiH6I", "space_group": "P1", "property": "band gap", "method": {"name": "HSE06, without phonons or spin–orbit coupling, but for the values that name the coupling", "program": "dft"}, "notes": ["The change that spin–orbit coupling makes to the gap is from HSE06 made self-consistent with it.", "Coordinates of k are in the reciprocal axes of the conventional cell."], "structure": {"cell": {"a": 4.624, "b": 4.59, "c": 8.011, "alpha": 89.42, "beta": 93.99, "gamma": 118.85}, "sites": [["Li", "1a", 0, 0, 0], ["Si", "1a", 0.499, 0.3426, 0.4677], ["H", "1a", 0.0348, 0.947, 0.7421], ["H", "1a", 0.1793, 0.0678, 0.3962], ["H", "1a", 0.4644, 0.6437, 0.4932], ["H", "1a", 0.5841, 0.2441, 0.6338], ["H", "1a", 0.7659, 0.4118, 0.3561], ["H", "1a", 0.8879, 0.9753, 0.7351], ["I", "1a", 0.3457, 0.6682, 0.0403]], "relaxed_in": "r²SCAN+rVV10", "starting_structure": "a calculated one from the Alexandria database"}, "values": {"band_gap_eV": 5.85, "gap_type": "indirect", "valence_top_at": "zone-boundary point k = (0.5, 0, 0)", "conduction_bottom_at": "zone-boundary point k = (−0.5, 0.5, 0.5)", "least_direct_gap_eV": 5.88, "least_direct_gap_at": "zone-boundary point k = (−0.5, 0.5, 0.5)", "band_gap_with_spin_orbit_eV": 5.55, "least_direct_gap_with_spin_orbit_eV": 5.74}, "ground_state": {"method": "r²SCAN+rVV10", "program": "dft", "energy_above_hull_meV_per_atom": 24, "band_gap_eV": 5.21, "band_gap_with_spin_orbit_eV": 4.95, "magnetic_order": "none"}, "notes_on_the_results": {"on_the_method": {"known_error": "In our tests on ten ionic halides to which it gave 4 to 6 eV, HSE06 was 1.1 to 2.6 eV narrower than the measured band gap."}}, "run_times": {"this_property": ["HSE06 single point with band energies, 2 runs (9 atoms, 32 k-points): 4 s (bands at 2 k-points) and 14 s (bands at 7 k-points) on 16 vCPUs.", "HSE06+SOC single point with band energies (9 atoms, 32 k-points, bands at 2 k-points): 23 s on 16 vCPUs (AMD EPYC).", "Together these used 11 vCPU-minutes."]}}